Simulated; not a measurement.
{"formula": "CuIn2Ga8", "space_group": "P4/mmm", "property": "plasma frequency and Fermi velocity", "method": {"name": "r²SCAN", "program": "The DFT code and BoltzTraP2 26.3.1", "known_error": "In our tests on 28 metals, its plasma frequencies missed the measured ones by 13% in the median and were mostly too high, most of all in the magnets Fe and FeSn, at 1.7 and 2.6 times the measured."}, "notes": ["BoltzTraP2 interpolated the bands from 637 irreducible k-points. The sums over the Fermi surface are at 300 K, without spin–orbit coupling. The plasma frequency is Drude's, unscreened. All electrons are taken to have one mean free path λ, which isn't calculated. Correlations that make electrons heavier are left out."], "values": {"plasma_frequency_eV": 7.75, "rms_fermi_velocity_1e5_m_per_s": 11.2, "resistivity_times_mean_free_path_1e-16_ohm_m2": 9.71, "lowest_plasma_frequency_eV": 5.51, "highest_plasma_frequency_eV": 8.66, "resistivity_times_mean_free_path_along_best_axis_1e-16_ohm_m2": 8.0, "resistivity_times_mean_free_path_along_worst_axis_1e-16_ohm_m2": 17.0}, "structure": {"cell": {"a": 3.911, "c": 13.946}, "sites": [["Cu", "1a", 0, 0, 0], ["In", "2g", 0, 0, 0.3317], ["Ga", "2e", 0, 0.5, 0.5], ["Ga", "2h", 0.5, 0.5, 0.2486], ["Ga", "4i", 0, 0.5, 0.1096]], "relaxed_in": "r²SCAN", "starting_structure": "a calculated one from the Alexandria database"}, "ground_state": {"method": "r²SCAN", "program": "dft", "energy_above_hull_meV_per_atom": 90, "magnetic_order": "none"}, "notes_on_the_results": {"notes": ["The plasma frequency is 8.66 eV in the ab plane and 5.51 along c, with a root mean square of 7.75. On their own k-mesh, these sums have 0.36 states per eV and atom at the Fermi level.", "The resistivity times λ is 8.00 × 10⁻¹⁶ Ω m² in the ab plane and 17.0 along c, with a harmonic mean of 9.71."]}, "run_times": {"this_property": ["r²SCAN single point with band energies (11 atoms, 196 k-points, bands at 56 k-points): 21 s on 4 vCPUs (AMD EPYC).", "r²SCAN single point with band energies, 6 runs (11 atoms, 196 k-points): from 10 s (bands at 110 k-points) to 28 s (bands at 320 k-points) on 16 vCPUs (AMD EPYC), summing to 1.8 min.", "BoltzTraP2, band interpolation and Boltzmann transport, 4 runs (11 atoms, 13 bands): from 25 s (56 irreducible k-points) to 29 s (266 irreducible k-points) on 4 vCPUs (Intel Xeon), summing to 1.8 min.", "Together these used 38 vCPU-minutes."]}}